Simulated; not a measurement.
{"formula": "CaZrIr4Si4", "space_group": "P4/mmm", "property": "orbital make-up of the electronic states", "method": {"name": "r²SCAN, with Löwdin's projections of the states", "program": "our DFT code", "known_error": "In our tests on 61 crystals, our DFT code and VASP agreed within 0.05 eV on a centre and 1 point on a share nine times in ten, but another choice of orbitals often changes a share by 10 to 60% of itself, and typically moves a centre by 0.1 eV, or by 0.3 for an early metal's d and 0.7 for a metal's p."}, "notes": ["Our DFT code projects the states on free atoms' orbitals, made orthogonal by Löwdin's method, and our own script averages over energy, so counts and shares are approximate.", "A shell's centre is the mean energy of the middle 80% of its filled states, over all its element's atoms, and its marks are the means around their 10% and 90% points. Its count includes its share of the bonds, so a formally empty shell has one too.", "Energies are from the Fermi level, and states are counted down to −12 eV, or −17 for Zr 4d and Si 3p. A shell may have gaps between its marks, so its centre is a mean and needn't be a level. Weight in a distant band can pull a mark far out, and the centre too.", "Densities of states are of both spins, and are converged to about 5%, except beside narrow peaks and in dips. Those at the Fermi level are averaged over about 0.1 eV, so beside a steep edge they take in its tail.", "The rest of the states lies in shells that aren't named, such as most elements' outer s, or in no orbital, as between the atoms. Most metals' empty p shells aren't projected on, so their neighbours' counts and shares take in part of that weight.", "The empty d shell of Ca is projected on for the shares, and not for the counts.", "The d shell of Ca is wide enough to take in part of the neighbours' states, so its weight at the Fermi level can be too high.", "These states are calculated without spin–orbit coupling, which would split Ir 5d."], "structure": {"cell": {"a": 4.024, "c": 9.894}, "sites": [["Ca", "1a", 0, 0, 0], ["Zr", "1d", 0.5, 0.5, 0.5], ["Ir", "4i", 0, 0.5, 0.2558], ["Si", "2g", 0, 0, 0.3826], ["Si", "2h", 0.5, 0.5, 0.125]], "relaxed_in": "r²SCAN", "starting_structure": "a calculated one, made by putting other elements into a structure from the Materials Project or the Crystallography Open Database and relaxing it with the learned potential PET-OMat"}, "values": {"filled_shells": {"Zr 4d": {"electrons_per_atom": 3.0, "centre_eV": -2.6, "lower_mark_eV": -7.0, "upper_mark_eV": -0.3}, "Ir 5d": {"electrons_per_atom": 8.1, "centre_eV": -3.79, "lower_mark_eV": -6.6, "upper_mark_eV": -1.6}, "Si 3p": {"electrons_per_atom": 3.0, "centre_eV": -4.64, "lower_mark_eV": -7.7, "upper_mark_eV": -1.5}}, "states_at_the_fermi_level_per_eV_per_atom": 0.21, "mean_states_per_eV_per_atom_in_ranges_from_the_fermi_level": {"−1.5 to 0 eV": 0.43, "−0.3 to 0 eV": 0.26, "0 to 0.3 eV": 0.22, "0 to 1.5 eV": 0.41}, "shares_at_the_fermi_level_percent": {"Ir 5d": 33, "Zr 4d": 33, "Si 3p": 15, "Ca 3d": 5, "the rest": 13}, "states_at_the_fermi_level_per_eV_per_atom_of_its_element": {"Ca 3d": 0.097, "Zr 4d": 0.71, "Ir 5d": 0.18, "Si 3p": 0.082}}, "ground_state": {"method": "r²SCAN", "program": "our DFT code", "energy_above_hull_meV_per_atom": 7, "magnetic_order": "none"}, "notes_on_the_results": {"notes": ["Within 1.5 eV of the Fermi level the density of states, per eV and atom and averaged over about 0.1 eV, is highest (0.77) at +1.30 eV. Within 1.5 eV of the Fermi level it is lowest (0.20) at −0.05 eV."]}, "run_times": {"this_property": ["Our DFT code, r²SCAN single point with density of states, 2 runs (10 atoms, 324 k-points, 1,792-point k-mesh for the density of states): 13 to 14 s each on 16 vCPUs (AMD EPYC).", "Of these, the runs added for the analysis of the shells (methods run: r²SCAN) used 3.7 vCPU-minutes.", "Of these, the runs added for the analysis of the Fermi level (methods run: r²SCAN) used 3.5 vCPU-minutes.", "A calculation may also rest on runs that weren't added for it."]}}